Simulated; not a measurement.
{"formula": "V3Te", "space_group": "Pm-3n", "property": "shifts of the vibrations at Γ with pressure", "method": {"name": "harmonic modes at Γ, from force constants by perturbation theory in r²SCAN, in cells with 2% less and more volume, with the shape and atoms relaxed", "program": "The DFT code, with our own scripts for the modes and their slopes", "known_error": "In our only test on a metal, Sb, the slope was nearly twice the measured one, while in 14 insulators without moments, half of 62 measured slopes, all under 10 cm⁻¹ per GPa, were met within 0.4."}, "notes": ["A Grüneisen parameter is −d ln ν/d ln V, and a slope is that times the frequency over the bulk modulus, both at zero pressure and 0 K.", "In our tests, two codes' Grüneisen parameters differed by up to 0.15 for lines above 170 cm⁻¹, and mostly by up to 0.4 for those from 90 to 150, and none under 90 was compared. For a line near 90 cm⁻¹ that pressure softens fast, they were −5.9 and −4.4.", "In our tests on 20 non-magnetic metals in r²SCAN, 1.5 times the k-points along each axis changed the highest line's Grüneisen parameter by 3% or less in 18, and by 10 and 14% in the other two.", "The k-points can move a metal's low modes far: in our tests a denser mesh raised one by half in one metal, and made a large imaginary one real in another.", "The values leave out spin–orbit coupling."], "caution": "Some of these results are doubtful; see the notes after them.", "structure": {"cell": {"a": 4.882}, "sites": [["V", "6c", 0.25, 0, 0.5], ["Te", "2a", 0, 0, 0]], "relaxed_in": "r²SCAN", "starting_structure": "a calculated one from the Alexandria database"}, "values": {"highest_mode_slope_cm-1_per_GPa": 3.5, "highest_mode_gruneisen_parameter": 2.28, "least_gruneisen_parameter_of_modes_from_50_cm-1": 1.5, "modes": [{"frequency_cm-1": 119, "symmetry": "T2u", "allowed_in": "neither Raman nor infrared", "gruneisen_parameter": 2.0, "slope_cm-1_per_GPa": 1.2, "kinetic_energy_and_motion": "Te 69%, V 31%"}, {"frequency_cm-1": 202, "symmetry": "T1u", "allowed_in": "infrared", "gruneisen_parameter": 1.58, "slope_cm-1_per_GPa": 1.7, "kinetic_energy_and_motion": "V 82%, Te 18%"}, {"frequency_cm-1": 252, "symmetry": "T1u", "allowed_in": "infrared", "gruneisen_parameter": 1.82, "slope_cm-1_per_GPa": 2.4, "kinetic_energy_and_motion": "V 64%, Te 36%; stretches V–Te"}, {"frequency_cm-1": 270, "symmetry": "Eg", "allowed_in": "Raman", "gruneisen_parameter": 2.69, "slope_cm-1_per_GPa": 3.8, "kinetic_energy_and_motion": "V 100%"}, {"frequency_cm-1": 277, "symmetry": "T2g", "allowed_in": "Raman", "gruneisen_parameter": 1.58, "slope_cm-1_per_GPa": 2.3, "kinetic_energy_and_motion": "V 100%"}, {"frequency_cm-1": 279, "symmetry": "T1g", "allowed_in": "neither Raman nor infrared", "gruneisen_parameter": 1.5, "slope_cm-1_per_GPa": 2.2, "kinetic_energy_and_motion": "V 100%"}, {"frequency_cm-1": 280, "symmetry": "T2u", "allowed_in": "neither Raman nor infrared", "gruneisen_parameter": 2.14, "slope_cm-1_per_GPa": 3.1, "kinetic_energy_and_motion": "V 69%, Te 31%; stretches V–Te"}, {"frequency_cm-1": 290, "symmetry": "A2g", "allowed_in": "neither Raman nor infrared", "gruneisen_parameter": 2.28, "slope_cm-1_per_GPa": 3.5, "kinetic_energy_and_motion": "V 100%"}], "bulk_modulus_GPa": 190}, "ground_state": {"method": "r²SCAN", "program": "dft", "energy_above_hull_meV_per_atom": 130, "magnetic_order": "none"}, "notes_on_the_results": {"notes": ["If it's really a metal, free electrons largely hide the infrared lines.", "A separate calculation of its harmonic spectrum, by frozen waves, found no imaginary mode at its own wavevectors."]}, "run_times": {"this_property": ["r²SCAN relaxation in a fixed cell, 3 runs (8 atoms, 686 k-points, 1 step): 17 s each on 4 vCPUs (Intel Xeon), summing to 51 s.", "r²SCAN DFPT Γ-point phonons with their ground state, 3 runs (8 atoms, 686 k-points): 86 s to 3.0 min each on 16 vCPUs, summing to 7.3 min.", "Together these used 2.0 vCPU-hours."]}}